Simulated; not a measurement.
{"formula": "PbTe2", "space_group": "Pa-3", "property": "surface energy and band edges", "of": {"face": "(1 0 0)", "termination": "Te, with Pb at 0.80 Å beneath it as cut"}, "method": {"name": "r²SCAN+rVV10 on a slab, with HSE06 for the band edges that are marked so", "program": "dft", "known_error": "In our tests on ten faces, ionisation energies were on average 0.4 eV off in HSE06 and 0.8 in r²SCAN, and up to 1.1 and 1.7 too low (MgO), and seven faces' affinities 0.3 and 0.4 eV off on average, and up to 0.9 and 1.2; the surface energy is untested."}, "notes": ["The cut breaks 6.8 Pb–Te (3.25 Å) bonds per nm², for the two new faces together.", "The slab is bare and stoichiometric. A learned potential (PET-OMat) chose its cut and starting positions, from which r²SCAN+rVV10 relaxed it, with its middle held. A reconstruction may have been missed.", "The remaining notes are on the crystal's structure and ground state.", "Without spin–orbit coupling, the gap in r²SCAN+rVV10 of a compound of Pb, Bi or Po can be far wider than the real one, as it is in PbTe and Bi₂Te₃.", "With spin–orbit coupling a gap in r²SCAN+rVV10 is usually too narrow, so it needn't be nearer the real one than the gap without."], "caution": "Some of these results are doubtful; see the notes after them.", "values": {"surface_energy_J_per_m2": 0.28, "ionisation_energy_eV": 4.19, "electron_affinity_eV": 3.85, "ionisation_energy_hse06_eV": 4.29, "electron_affinity_hse06_eV": 3.63, "gap_at_face_eV": 0.35, "tensile_surface_stress_averaged_over_directions_N_per_m": 0.4, "outer_atoms_move_out_from_slab_middle_A": {"Te": -0.13}}, "structure": {"cell": {"a": 7.683}, "sites": [["Pb", "4a", 0, 0, 0], ["Te", "8c", 0.3964, 0.3964, 0.3964]], "relaxed_in": "r²SCAN+rVV10", "starting_structure": "a calculated one from the Alexandria database", "slab": {"atoms": 36, "thickness_A": 23.1, "surface_cell": {"a": 7.68, "b": 7.68, "gamma": 90.0}}}, "ground_state": {"method": "r²SCAN+rVV10", "program": "dft", "energy_above_hull_meV_per_atom": 69, "magnetic_order": "none"}, "notes_on_the_results": {"notes": ["The values leave out spin–orbit coupling, which takes the crystal's gap from 0.35 to 0.00 eV, and can move both band edges. If it inverts the bands, the real face may have states that cross the gap.", "The remaining notes are on the crystal's structure and ground state.", "Another structure of this formula, one built by analogy with a form of PbSe₂, in space group I4/mcm, lies 19 meV per atom below the crystal.", "Spin–orbit coupling takes the ground state's density of states at the Fermi level from 0.00 to 0.04 per eV per atom."]}, "run_times": {"this_property": ["The learned potential PET-OMat, first guess at the structure, which DFT may not use (12 atoms): 9 s on 4 vCPUs (AMD EPYC).", "The learned potential PET-OMat, screening and relaxations of candidate slabs, 3 runs (at most 128 atoms): from 1.8 min (1 face) to 7.1 min (9 faces) on 16 vCPUs (AMD EPYC), summing to 13 min.", "r²SCAN+rVV10 relaxation in a fixed cell, 11 runs (cell with vacuum): from 21 s (24 atoms, 9 k-points, 5 steps) to 4.0 min (36 atoms, 20 k-points, 10 steps) on 16 vCPUs (AMD EPYC), summing to 18 min.", "r²SCAN+rVV10 single point, 21 runs: from 15 s (24 atoms, 6 k-points, cell with vacuum) to 1.8 min (36 atoms, 40 k-points, cell with vacuum) on 16 vCPUs (AMD EPYC), summing to 15 min.", "r²SCAN+rVV10 single point, 4 runs: from 16 s (12 atoms, 80 k-points) to 28 s (24 atoms, 9 k-points, cell with vacuum) on 4 vCPUs (AMD EPYC), summing to 91 s.", "r²SCAN+rVV10 single point with band energies, 4 runs (cell with vacuum): from 65 s (36 atoms, 12 k-points, bands at 14 k-points) to 2.7 min (60 atoms, 9 k-points, bands at 14 k-points) on 16 vCPUs (AMD EPYC), summing to 6.6 min.", "r²SCAN+rVV10 single point with band energies, 2 runs (12 atoms, bands at 1 k-point): 10 s (32 k-points) and 10 s (54 k-points) on 4 vCPUs (AMD EPYC).", "HSE06 single point with band energies (12 atoms, 32 k-points, bands at 2 k-points): 30 s on 16 vCPUs (AMD EPYC).", "HSE06 single point, 4 runs (cell with vacuum): from 1.7 min (24 atoms, 9 k-points) to 2.1 min (24 atoms, 6 k-points) on 16 vCPUs (AMD EPYC), summing to 7.6 min.", "Together these used 17 vCPU-hours.", "These runs were for 6 cuts of its faces together."]}}